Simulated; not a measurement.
{"formula": "VFe9Al2", "space_group": "P4/mmm", "property": "electric field gradients and quadrupole couplings", "method": {"name": "r²SCAN", "program": "dft", "known_error": "In our tests on 74 crystals, none a known magnet or with a U, 83 quadrupole couplings lay typically 10% from the measured ones, but small ones can be far off, and in four salts with nearly degenerate d orbitals Fe's Mössbauer splittings were mostly 1.6 to 3 times too large."}, "notes": ["The gradients are for atoms at rest. Vzz is the tensor's principal value of largest size. A coupling is the size of eQVzz/h, for the isotope's tabulated quadrupole moment Q (Stone, IAEA, INDC(NDS)-0833, 2021). A site's number counts its element's sites in the structure's order.", "The gradients are those of the magnetic state, whose order, uneven filling of the orbitals or slight distortion can give a site a gradient or an asymmetry that the structure's symmetry forbids. Where it makes a site's atoms differ, the largest is given. An NQR line leaves out the hyperfine field of that order, which would split it.", "The remaining notes are on the crystal's structure and ground state.", "r²SCAN puts the magnetic metals Cr, Fe and Co too low in energy beside many of their compounds, so one that has been made can seem unstable, most of all where that element is among its competing phases.", "r²SCAN can give a metal moments that are too large, or that the real one lacks, and can choose the wrong order."], "caution": "Some of these results are doubtful; see the notes after them.", "values": {"sites": {"V": {"Vzz_1e21_V_per_m2": -1.21, "asymmetry": 0.0, "isotope": "51V", "quadrupole_coupling_size_MHz": 1.53, "highest_NQR_line_MHz": 0.327}, "Fe1": {"Vzz_1e21_V_per_m2": -2.71, "asymmetry": 0.0}, "Fe2": {"Vzz_1e21_V_per_m2": -4.59, "asymmetry": 0.13}, "Fe3": {"Vzz_1e21_V_per_m2": -5.5, "asymmetry": 0.0}, "Fe4": {"Vzz_1e21_V_per_m2": -3.31, "asymmetry": 0.18}, "Al": {"Vzz_1e21_V_per_m2": -0.17, "asymmetry": 0.0, "Vzz_axis": "along c", "isotope": "27Al", "quadrupole_coupling_size_MHz": 0.605, "highest_NQR_line_MHz": 0.182}}}, "structure": {"cell": {"a": 3.565, "c": 11.393}, "sites": [["V", "1a", 0, 0, 0], ["Fe", "1c", 0.5, 0.5, 0], ["Fe", "2e", 0, 0.5, 0.5], ["Fe", "2h", 0.5, 0.5, 0.337], ["Fe", "4i", 0, 0.5, 0.1722], ["Al", "2g", 0, 0, 0.3358]], "relaxed_in": "r²SCAN", "starting_structure": "a guess, made by putting other elements into another crystal's structure, and relaxing or resizing it with learned potentials"}, "ground_state": {"method": "r²SCAN", "program": "dft", "energy_above_hull_meV_per_atom": 60, "magnetic_order": "ferrimagnetic"}, "notes_on_the_results": {"notes": ["At Al, a coarser mesh of k-points changes the gradient by 5%.", "By Löwdin's projections, Al's p orbital along the axis of Vzz holds 0.96 electrons, and the two across it 0.90 each on average. These counts move charge from anions to cations, so they compare only between sites with like neighbours, and to about 0.03 electron. In our tests an imbalance of under 0.2 electron followed the gradient poorly.", "At V, Fe1, Fe2, Fe3 and Fe4, a coarser mesh of k-points may change the gradient by up to a quarter, or by 0.04 × 10²¹ V/m² where it is small.", "The remaining notes are on the crystal's structure and ground state.", "Started from a learned potential's guess instead, DFT relaxes the crystal into another form, with space group P4/mmm and 12.05 Å³ per atom, which is 29 meV per atom lower, and which the energy above the hull doesn't count."]}, "run_times": {"this_property": ["r²SCAN single point with electric field gradients, 2 runs (12 atoms, spin-polarised): 26 s (1,296 k-points) and 38 s (588 k-points) on 16 vCPUs.", "r²SCAN single point (12 atoms, 588 k-points, spin-polarised): 45 s on 16 vCPUs (Intel Xeon).", "Together these used 29 vCPU-minutes."]}}